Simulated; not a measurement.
{"material": "P-6m2 MoP(10-11) on Ibam Ti₆Ge₅(010)", "family": "joints between two conductors", "design": {"substrate": "Ti6Ge5", "film": "MoP", "fit": 1}, "method": "One abrupt interface between two stoichiometric slabs in vacuum, at 0 K, with the film strained to the substrate. Indices are on the axes of each space group's standard setting. Each crystal was relaxed beforehand in r²SCAN+rVV10 in VASP. The learned potential PET-MAD ranked its faces and endings, and with D3 chose the arrangement, and but for magnetic metals and some other magnets set the film's thinning and inner displacements and each slab's far face, which DFT holds as they are. r²SCAN+rVV10 in our DFT code (PAW, 480 eV, dipole correction) relaxed up to 6 Å on each side of the interface, and the same atoms of each slab alone, for up to three pairs of endings. The values are those of the pair with the highest work of separation less the cost of its two cuts, which is the potential's less what the bare slabs gain in DFT.", "check_against_measurements": {"summary": "The works were compared with published values for 30 pairs. The 6 pairs of solid elements, whose values rest on estimated surface energies, were 0.27 J/m² off (root mean square), but the 24 of a metal on a carbide, nitride or boride, mostly measured as liquid drops and then raised by 28% (the median by which the solid metals' calculated surface energies exceed their liquids' measured surface tensions), were 1.3 J/m² too high on average, and their differences hardly beat predicting none (1.15 against 1.26 J/m²). The work functions of 41 faces, nearly all of elements, were 0.31 eV off, and 0.11 eV too low on average. Works between other compounds, and the distance, are unchecked. About a fifth of the library was added after this comparison: most of its magnets, ordered alloys and semimetals, every crystal of over 24 atoms, and those with Pr, Nd or a noble gas.", "properties": {"work of separation": {"bar": "missed, with an error in a change of 1.18 J/m², against a bar of 0.45 and 1.44 for predicting no change", "least_change_taken_as_resolved": "1.45 J/m²"}, "contact potential": {"bar": "missed, with an error in a change of 0.41 eV, against a bar of 0.30 and 0.82 for predicting no change", "least_change_taken_as_resolved": "0.45 eV"}}}, "warnings": ["Nothing tests how far the two crystals would react in time, or whether this interface could be grown. Other faces, endings or oxygen contents can give very different values."], "caution": "Some of these results are doubtful; see the notes after them.", "substrate": {"formula": "Ti6Ge5", "space_group": "Ibam", "lattice_lengths_A": [7.916, 16.842, 5.202], "face": "(010)", "cells_in_the_ending": 1, "outer_planes_before_relaxing": "Ti₂Ge₂, Ti₂ at 1.3 Å, Ti₂ at 2.2 Å, Ge₂ at 2.5 Å", "on_the_relaxed_bare_face": "each element's outermost atom lies at a depth of 0.0 Å for Ge and 0.1 Å for Ti", "bare_work_function_eV": 3.96}, "film": {"formula": "MoP", "space_group": "P-6m2", "lattice_lengths_A": [3.229, 3.229, 3.18], "face": "(10-11)", "cells_in_the_ending": 1, "outer_planes_before_relaxing": "Mo, P at 0.4 Å, Mo at 2.1 Å, P at 2.5 Å", "on_the_relaxed_bare_face": "each element's outermost atom lies at a depth of 0.0 Å for P and 0.1 Å for Mo", "note": "The lattice lengths are the unstrained crystal's, and the bare levels the strained film's.", "bare_work_function_eV": 4.58}, "fit": "6 cells of MoP(10-11) on 2 of Ti₆Ge₅(010), with [1-210] along [101], in 82.4 Å² and 160 atoms; the film is strained by +4.6% and −4.0% in the plane and +0.1% along its normal", "values": {"work_of_separation_J_per_m2": 3.52, "shortest_distance_across_A": 2.35, "contact_potential_eV": 0.62}, "standard_errors": {}, "definitions": {"work_of_separation_J_per_m2": "The energy to part the interface into two relaxed slabs, with the film still strained.", "shortest_distance_across_A": "The shortest distance between an atom of the substrate and one of the film.", "contact_potential_eV": "The film's work function less the substrate's, on the bare faces that join."}, "search": ["the learned potential PET-MAD, with D3's dispersion, relaxed 32 placings of 2 pairs of endings, and has a work of separation of 3.68 J/m² for this one", "Ti₆Ge₅ ends, before relaxing and in one cell of its face, in Ti₂Ge₂, Ti₂ at 1.3 Å, Ti₂ at 2.2 Å, Ge₂ at 2.5 Å", "MoP ends, before relaxing and in one cell of its face, in Mo, P at 0.4 Å, Mo at 2.1 Å, P at 2.5 Å"], "other_endings": ["in the same DFT with Ti₆Ge₅ ending in Ge₂, Ti₂Ge₂ at 1.1 Å, Ti₂ at 2.4 Å, which ranks 0.46 J/m² behind: contact potential −0.25 eV and work of separation 3.05 J/m², with a bare work function of 4.83 eV for Ti₆Ge₅ and P–Ge nearest across (its joined cell's furthest atom, of Ge, moved 0.93 Å)"], "bonding": "shortest distance across 2.35 Å (P–Ti, the film's atom first); contacts within 1.17 times their covalent radii and 0.7 Å of both atoms' shortest: P–Ti 10.9 per nm² at 2.35–2.80 Å, Mo–Ge 8.5 per nm² at 2.46–2.92 Å, Mo–Ti 9.7 per nm² at 2.93–3.62 Å", "structure": {"cell_A": [[5.202, 7.916, 0.0], [-5.202, 7.916, 0.0], [0.0, 0.0, 43.2]], "symbols": "Ge Ge Ti Ti Ge Ge Ti Ti Ti Ti Ge Ge Ge Ge Ti Ti Ti Ti Ge Ge Ti Ti Ge Ge Ti Ti Ge Ge Ti Ti Ti Ti Ge Ge Ge Ge Ti Ti Ti Ti Ge Ge Ti Ti Ge Ge Ti Ti Ge Ge Ti Ti Ti Ti Ge Ge Ge Ge Ti Ti Ti Ti Ge Ge Ti Ti Ge Ge Ti Ti Ge Ge Ti Ti Ti Ti Ge Ge Ge Ge Ti Ti Ti Ti Ge Ge Ti Ti P Mo P Mo P Mo P Mo P Mo P Mo P Mo P Mo P Mo P Mo P Mo P Mo P Mo P Mo P Mo P Mo P Mo P Mo P Mo P Mo P Mo P Mo P Mo P Mo P Mo P Mo P Mo P Mo P Mo P Mo P Mo P Mo P Mo P Mo P Mo P Mo", "substrate_atoms": 88, "positions_from_the_learned_potential_A": [[1.3, 7.91, 7.55], [3.91, 7.92, 7.55], [-0.0, 5.76, 8.17], [-2.6, 10.08, 8.17], [-0.0, 10.96, 8.22], [2.6, 4.88, 8.22], [2.6, 6.95, 9.78], [0.0, 0.97, 9.78], [1.3, 3.96, 10.34], [-1.3, 11.87, 10.35], [-2.6, 9.52, 10.7], [-0.0, 6.32, 10.7], [0.0, 2.41, 12.07], [2.6, 5.51, 12.07], [1.3, 7.92, 12.36], [3.9, 7.92, 12.36], [-0.0, 12.77, 13.2], [-2.6, 10.98, 13.2], [-2.6, 8.68, 14.45], [0.0, 7.15, 14.45], [2.6, 6.0, 14.53], [0.0, 1.92, 14.53], [-1.3, 11.87, 15.59], [1.3, 3.96, 15.59], [-2.6, 9.83, 16.65], [-0.0, 13.92, 16.65], [2.6, 7.15, 16.73], [0.0, 0.77, 16.73], [-0.02, 3.08, 17.97], [2.62, 4.85, 17.99], [3.89, 7.91, 18.82], [1.31, 7.92, 18.83], [0.03, 5.53, 19.09], [-2.61, 10.3, 19.11], [2.62, 6.34, 20.53], [-0.0, 1.58, 20.43], [-1.32, 11.84, 20.83], [1.31, 3.95, 20.8], [-2.63, 8.73, 21.32], [-0.02, 15.01, 21.71], [0.05, 5.0, 22.76], [-2.75, 10.73, 22.88], [-0.16, 2.16, 22.87], [2.71, 5.66, 23.05], [-3.9, 7.91, 7.55], [-1.3, 7.92, 7.55], [-0.0, 13.67, 8.17], [2.6, 10.08, 8.17], [-0.0, 3.04, 8.22], [-2.6, 4.88, 8.22], [-2.6, 6.95, 9.78], [0.0, 8.89, 9.78], [1.3, 11.88, 10.34], [-1.3, 3.96, 10.35], [2.6, 9.52, 10.7], [-0.0, 14.23, 10.7], [0.0, 10.32, 12.07], [-2.6, 5.51, 12.07], [-3.9, 7.92, 12.36], [-1.3, 7.92, 12.36], [-0.0, 4.86, 13.2], [2.6, 10.98, 13.2], [2.6, 8.68, 14.45], [0.0, 15.06, 14.45], [-2.6, 6.0, 14.53], [0.0, 9.83, 14.53], [-1.3, 3.96, 15.59], [1.3, 11.87, 15.59], [2.6, 9.83, 16.65], [0.0, 6.0, 16.65], [-2.6, 7.15, 16.73], [-0.0, 8.68, 16.73], [-0.0, 10.99, 17.99], [-2.61, 4.82, 17.96], [-1.29, 7.94, 18.8], [-3.91, 7.91, 18.79], [-0.02, 13.45, 19.15], [2.58, 10.27, 19.14], [-2.6, 6.29, 20.36], [0.01, 9.52, 20.53], [-1.28, 3.97, 20.7], [1.3, 11.87, 20.8], [2.57, 8.84, 21.74], [0.01, 7.06, 21.33], [0.04, 12.65, 22.85], [2.69, 11.33, 22.9], [0.18, 9.92, 23.12], [-2.54, 6.1, 22.84], [3.83, 9.3, 35.65], [-4.61, 7.71, 35.15], [0.94, 1.51, 33.5], [3.76, 9.26, 33.16], [-1.06, 3.02, 31.42], [0.91, 1.51, 31.07], [4.76, 8.49, 29.3], [-1.1, 3.02, 29.01], [-3.32, 8.68, 27.18], [4.72, 8.42, 26.9], [-0.14, 2.23, 25.22], [-0.91, 4.55, 24.98], [1.23, 13.26, 35.65], [-2.01, 3.76, 35.15], [-1.66, 5.47, 33.5], [1.16, 13.22, 33.16], [-3.66, 6.98, 31.42], [-1.69, 5.47, 31.07], [2.15, 12.45, 29.34], [-3.67, 6.96, 28.99], [-0.72, 4.73, 27.29], [2.1, 12.43, 26.95], [-2.77, 6.26, 25.17], [-3.41, 8.68, 24.74], [2.1, 6.67, 35.65], [-1.14, 12.99, 35.15], [4.41, 6.79, 33.5], [2.02, 6.62, 33.16], [2.41, 8.3, 31.42], [4.37, 6.79, 31.07], [3.02, 5.84, 29.32], [2.38, 8.26, 28.98], [0.13, 13.96, 27.25], [2.99, 5.81, 26.94], [3.62, 7.8, 23.95], [2.65, 9.88, 24.9], [-0.5, 10.62, 35.65], [1.46, 9.03, 35.15], [1.81, 10.75, 33.5], [-0.58, 10.58, 33.16], [-0.19, 12.26, 31.42], [1.77, 10.75, 31.07], [0.42, 9.79, 29.32], [-0.21, 12.24, 29.01], [2.77, 9.94, 27.26], [0.37, 9.79, 26.91], [0.76, 11.5, 25.14], [0.05, 14.06, 24.91], [0.37, 4.03, 35.65], [-2.87, 10.35, 35.15], [2.68, 4.15, 33.5], [0.29, 3.98, 33.16], [0.68, 5.66, 31.42], [2.64, 4.15, 31.07], [1.27, 3.21, 29.33], [0.65, 5.68, 28.98], [-1.59, 11.32, 27.28], [1.25, 3.23, 26.93], [1.54, 4.99, 25.13], [1.04, 7.45, 24.64], [-2.23, 7.98, 35.65], [-0.27, 6.4, 35.15], [0.08, 8.11, 33.5], [-2.31, 7.94, 33.16], [-1.92, 9.62, 31.42], [0.04, 8.11, 31.07], [-1.3, 7.17, 29.31], [-1.97, 9.6, 28.98], [1.1, 7.37, 27.08], [-1.32, 7.18, 26.88], [-1.02, 8.87, 25.03], [-1.6, 11.44, 24.95]], "relaxed_positions_A": [[1.3, 7.91, 7.55], [3.91, 7.92, 7.55], [-0.0, 5.76, 8.17], [-2.6, 10.08, 8.17], [-0.0, 10.96, 8.22], [2.6, 4.88, 8.22], [2.6, 6.95, 9.78], [0.0, 0.97, 9.78], [1.3, 3.96, 10.34], [-1.3, 11.87, 10.35], [-2.6, 9.52, 10.7], [-0.0, 6.32, 10.7], [0.0, 2.41, 12.07], [2.6, 5.51, 12.07], [1.3, 7.92, 12.36], [3.9, 7.92, 12.36], [0.0, 12.77, 13.2], [-2.6, 10.98, 13.2], [-2.6, 8.68, 14.45], [0.0, 7.15, 14.45], [2.6, 6.0, 14.53], [0.0, 1.92, 14.53], [-1.3, 11.87, 15.59], [1.3, 3.96, 15.59], [-2.6, 9.83, 16.65], [0.0, 13.92, 16.65], [2.6, 7.15, 16.73], [0.0, 0.77, 16.73], [-0.01, 3.06, 17.96], [2.61, 4.86, 17.98], [3.9, 7.89, 18.82], [1.3, 7.9, 18.82], [0.02, 5.51, 19.1], [-2.61, 10.31, 19.11], [2.61, 6.32, 20.52], [-0.01, 1.57, 20.45], [-1.31, 11.82, 20.85], [1.31, 3.93, 20.82], [-2.62, 8.73, 21.36], [-0.0, 14.98, 21.65], [0.01, 4.92, 22.79], [-2.7, 10.72, 22.9], [-0.13, 2.15, 22.91], [2.67, 5.66, 23.06], [-3.9, 7.91, 7.55], [-1.3, 7.92, 7.55], [-0.0, 13.67, 8.17], [2.6, 10.08, 8.17], [-0.0, 3.04, 8.22], [-2.6, 4.88, 8.22], [-2.6, 6.95, 9.78], [0.0, 8.89, 9.78], [1.3, 11.88, 10.34], [-1.3, 3.96, 10.35], [2.6, 9.52, 10.7], [-0.0, 14.23, 10.7], [0.0, 10.32, 12.07], [-2.6, 5.51, 12.07], [-3.9, 7.92, 12.36], [-1.3, 7.92, 12.36], [0.0, 4.86, 13.2], [2.6, 10.98, 13.2], [2.6, 8.68, 14.45], [0.0, 15.06, 14.45], [-2.6, 6.0, 14.53], [0.0, 9.83, 14.53], [-1.3, 3.96, 15.59], [1.3, 11.87, 15.59], [2.6, 9.83, 16.65], [0.0, 6.0, 16.65], [-2.6, 7.15, 16.73], [0.0, 8.68, 16.73], [-0.01, 10.97, 17.98], [-2.61, 4.84, 17.96], [-1.29, 7.92, 18.8], [-3.91, 7.91, 18.79], [-0.01, 13.43, 19.15], [2.57, 10.28, 19.14], [-2.62, 6.28, 20.39], [0.03, 9.49, 20.52], [-1.29, 3.95, 20.73], [1.3, 11.86, 20.83], [2.58, 8.82, 21.69], [-0.01, 7.0, 21.36], [0.01, 12.65, 22.89], [2.67, 11.28, 22.92], [0.1, 9.9, 23.09], [-2.56, 6.08, 22.88], [3.8, 9.43, 35.74], [-4.65, 7.84, 35.24], [0.91, 1.63, 33.6], [3.72, 9.38, 33.26], [-1.1, 3.14, 31.51], [0.87, 1.63, 31.16], [4.75, 8.59, 29.38], [-1.12, 3.1, 29.09], [-3.31, 8.74, 27.26], [4.72, 8.46, 26.99], [-0.14, 2.22, 25.28], [-0.91, 4.55, 25.04], [1.19, 13.38, 35.74], [-2.05, 3.88, 35.24], [-1.7, 5.59, 33.6], [1.12, 13.34, 33.26], [-3.7, 7.1, 31.51], [-1.73, 5.59, 31.16], [2.13, 12.55, 29.42], [-3.69, 7.03, 29.06], [-0.72, 4.79, 27.36], [2.09, 12.48, 27.01], [-2.76, 6.28, 25.21], [-3.35, 8.72, 24.83], [2.06, 6.79, 35.74], [-1.18, 13.11, 35.24], [4.37, 6.91, 33.6], [1.98, 6.74, 33.26], [2.37, 8.42, 31.51], [4.33, 6.91, 31.16], [3.01, 5.94, 29.39], [2.36, 8.35, 29.07], [0.14, 14.02, 27.29], [2.99, 5.86, 26.99], [3.69, 7.8, 23.83], [2.63, 9.79, 24.93], [-0.54, 10.75, 35.74], [1.42, 9.16, 35.24], [1.77, 10.87, 33.6], [-0.62, 10.7, 33.26], [-0.23, 12.38, 31.51], [1.73, 10.87, 31.16], [0.4, 9.9, 29.41], [-0.24, 12.34, 29.09], [2.77, 10.02, 27.33], [0.36, 9.84, 27.01], [0.76, 11.49, 25.22], [0.06, 14.1, 24.93], [0.33, 4.15, 35.74], [-2.91, 10.48, 35.24], [2.64, 4.27, 33.6], [0.25, 4.1, 33.26], [0.64, 5.78, 31.51], [2.6, 4.27, 31.16], [1.26, 3.31, 29.4], [0.63, 5.77, 29.06], [-1.59, 11.37, 27.36], [1.24, 3.25, 26.98], [1.55, 5.02, 25.19], [1.19, 7.57, 24.73], [-2.27, 8.11, 35.74], [-0.31, 6.52, 35.24], [0.04, 8.23, 33.6], [-2.35, 8.06, 33.26], [-1.96, 9.74, 31.51], [-0.0, 8.23, 31.16], [-1.32, 7.27, 29.37], [-1.99, 9.69, 29.08], [1.11, 7.42, 27.19], [-1.31, 7.21, 26.93], [-0.96, 8.89, 25.1], [-1.59, 11.43, 25.02]], "largest_force_eV_per_A": 0.078}, "notes_on_the_results": {"warnings": ["The joined cell has rearranged, moving an atom of P in MoP by 1.4 Å, and another search could end elsewhere."]}, "run_times": ["structure search with the learned potential PET-MAD and D3 (160 atoms): 224 s on 16 vCPUs (Intel Xeon).", "r²SCAN+rVV10 relaxation of a slab in our DFT code, 5 runs (72 to 160 atoms): 47 to 346 s each on 16 vCPUs (AMD EPYC, Intel Xeon).", "r²SCAN+rVV10 single point of a slab in our DFT code, 2 runs (160 atoms): 168 to 241 s each on 60 vCPUs (Intel Xeon).", "r²SCAN+rVV10 single point of a slab in our DFT code, 3 runs (72 to 88 atoms): 60 to 183 s each on 16 vCPUs (Intel Xeon)."]}